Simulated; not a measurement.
{"formula": "SnGeO4", "space_group": "Cmmm", "property": "Seebeck coefficient against doping and temperature", "of": {"carriers": "holes"}, "method": {"name": "Boltzmann equation at a constant relaxation time, on r²SCAN's bands with spin–orbit coupling", "program": "The DFT code and BoltzTraP2 26.3.1"}, "notes": ["BoltzTraP2 interpolated the bands from 167 k-points that symmetry leaves distinct, and misses further points near the edges by about 1 meV.", "Each mass is that of one parabolic band with as many holes and the same conductivity or Seebeck coefficient.", "The values without an axis are for grains of all orientations side by side.", "While one sign of carrier conducts, the coefficient depends on how the relaxation time changes with energy, and not on its length. The second set of values has scattering in proportion to the density of states, which in doped crystals missed measurements by more, nearly always falling short, and sometimes had the wrong sign.", "Doping only moves the Fermi level in the static crystal's bands, which is crude at 10²¹ per cm³. Phonon drag and polarons are left out, and whether the crystal can be so doped or so heated isn't calculated.", "The remaining notes are on the crystal's structure and ground state.", "The gap of an oxide of Zn, Cd, In or tetravalent Sn in r²SCAN is often half the real one."], "caution": "Some of these results are doubtful; see the notes after them.", "structure": {"cell": {"a": 6.428, "b": 6.545, "c": 3.043}, "sites": [["Sn", "2a", 0, 0, 0], ["Ge", "2c", 0.5, 0, 0.5], ["O", "4h", 0.2084, 0, 0.5], ["O", "4i", 0, 0.3166, 0]], "relaxed_in": "r²SCAN", "starting_structure": "a calculated one from the Open Quantum Materials Database"}, "values": {"net_doping_per_cm3": [1e+18, 1e+19, 1e+20, 1e+21], "seebeck_coefficient_microvolt_per_K": {"300 K": [540, 343, 161, 48], "600 K": [636, 438, 246, 94], "900 K": [696, 498, 303, 136]}, "seebeck_coefficient_with_scattering_by_density_of_states_microvolt_per_K": {"300 K": [484, 289, 115, 17], "600 K": [575, 378, 187, 40], "900 K": [628, 430, 236, 67]}, "seebeck_coefficient_by_axis_microvolt_per_K": {"a": {"300 K": [539, 342, 160, 45], "600 K": [632, 434, 242, 87], "900 K": [689, 491, 296, 124]}, "b": {"300 K": [540, 344, 161, 47], "600 K": [636, 438, 246, 92], "900 K": [694, 496, 301, 132]}, "c": {"300 K": [540, 344, 162, 52], "600 K": [640, 442, 251, 104], "900 K": [708, 510, 316, 153]}}, "conductivity_over_relaxation_time_1e18_per_ohm_m_s": {"300 K": [0.019, 0.19, 1.8, 15], "600 K": [0.017, 0.17, 1.6, 14], "900 K": [0.015, 0.15, 1.5, 13]}, "conductivity_over_relaxation_time_by_axis_1e18_per_ohm_m_s": {"a": {"300 K": [0.021, 0.21, 2.0, 16], "600 K": [0.019, 0.19, 1.8, 15], "900 K": [0.016, 0.16, 1.6, 13]}, "b": {"300 K": [0.02, 0.2, 1.9, 16], "600 K": [0.018, 0.18, 1.8, 15], "900 K": [0.016, 0.16, 1.6, 13]}, "c": {"300 K": [0.015, 0.15, 1.5, 12], "600 K": [0.014, 0.14, 1.4, 12], "900 K": [0.013, 0.13, 1.3, 12]}}, "fermi_level_below_the_valence_band_top_eV": {"300 K": [-0.1, -0.04, 0.04, 0.22], "600 K": [-0.25, -0.13, 0.0, 0.2], "900 K": [-0.44, -0.26, -0.07, 0.17]}, "conductivity_mass_in_electron_masses": {"300 K": [1.5, 1.5, 1.6, 1.9], "600 K": [1.7, 1.7, 1.7, 2.0], "900 K": [1.9, 1.9, 1.9, 2.2]}, "seebeck_mass_in_electron_masses": {"300 K": [1.4, 1.4, 1.5, 1.6], "600 K": [1.5, 1.5, 1.5, 1.7], "900 K": [1.6, 1.6, 1.6, 1.8]}, "highest_power_factor_over_relaxation_time_1e10_W_per_m_K2_s": {"300 K": 4.8, "600 K": 13, "900 K": 23}, "doping_at_that_power_factor_per_cm3": {"300 K": 1e+20, "600 K": 5e+20, "900 K": 1e+21}, "seebeck_coefficient_at_that_power_factor_microvolt_per_K": {"300 K": 138, "600 K": 135, "900 K": 136}, "gap_of_these_bands_eV": 1.84}, "ground_state": {"method": "r²SCAN", "program": "dft", "energy_above_hull_meV_per_atom": 51, "magnetic_order": "none"}, "notes_on_the_results": {"notes": ["The bands have a gap of 1.84 eV, against a gap of 1.83 eV without spin–orbit coupling.", "Within 0.3 eV of their top, the valence bands have maxima at Γ (one valley).", "The highest power factor is sought among the dopings of 10¹⁷ to 10²¹ per cm³ that give the coefficient the carriers' own sign, and leave the Fermi level within 0.5 eV of the gap. At 900 K it is still rising at one of those limits."], "on_the_method": {"known_error": "In our only tests with gaps over 1 eV in r²SCAN, on three oxides and TiCoSb, whose gaps reach 2.2 eV, it fell short of all 14 measured coefficients, typically by a third."}}, "run_times": {"this_property": ["r²SCAN+SOC single point with band energies (6 atoms, 128 k-points, bands at 105 k-points): 6 s on 16 vCPUs (AMD EPYC).", "r²SCAN+SOC single point with band energies, 3 runs (6 atoms, 128 k-points): from 8 s (bands at 4 k-points) to 11 s (bands at 49 k-points) on 4 vCPUs (AMD EPYC), summing to 28 s.", "BoltzTraP2, band interpolation and Boltzmann transport (6 atoms, 4 bands, 167 irreducible k-points): 20 s on 4 vCPUs (AMD EPYC).", "BoltzTraP2, band interpolation and search for valleys (6 atoms, 4 bands, 167 irreducible k-points): 18 s on 4 vCPUs (AMD EPYC).", "Together these used 6.0 vCPU-minutes."]}}